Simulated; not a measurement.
{"formula": "WTeO6", "space_group": "R-3", "property": "Seebeck coefficient against doping and temperature", "of": {"carriers": "holes"}, "method": {"name": "Boltzmann equation at a constant relaxation time, on r²SCAN's bands with spin–orbit coupling", "program": "The DFT code and BoltzTraP2 26.3.1", "known_error": "In our only tests with gaps over 1 eV in r²SCAN, on three oxides and TiCoSb, whose gaps reach 2.2 eV, it fell short of all 14 measured coefficients, typically by a third."}, "notes": ["BoltzTraP2 interpolated the bands from 350 k-points that symmetry leaves distinct, and misses further points near the edges by about 1 meV.", "Each mass is that of one parabolic band with as many holes and the same conductivity or Seebeck coefficient.", "The values without an axis are for grains of all orientations side by side.", "While one sign of carrier conducts, the coefficient depends on how the relaxation time changes with energy, and not on its length. The second set of values has scattering in proportion to the density of states, which in doped crystals missed measurements by more, nearly always falling short, and sometimes had the wrong sign.", "Doping only moves the Fermi level in the static crystal's bands, which is crude at 10²¹ per cm³. Phonon drag and polarons are left out, and whether the crystal can be so doped or so heated isn't calculated.", "The remaining notes are on the crystal's structure and ground state.", "The gap in r²SCAN is typically 20 to 30% too narrow, by our tests."], "caution": "Some of these results are doubtful; see the notes after them.", "values": {"net_doping_per_cm3": [1e+18, 1e+19, 1e+20, 1e+21], "seebeck_coefficient_microvolt_per_K": {"300 K": [738, 539, 341, 149], "600 K": [809, 611, 412, 217], "900 K": [852, 654, 456, 259]}, "seebeck_coefficient_with_scattering_by_density_of_states_microvolt_per_K": {"300 K": [710, 511, 314, 124], "600 K": [772, 573, 375, 178], "900 K": [807, 609, 410, 213]}, "seebeck_coefficient_by_axis_microvolt_per_K": {"a": {"300 K": [741, 543, 345, 150], "600 K": [811, 613, 414, 218], "900 K": [855, 657, 458, 262]}, "c": {"300 K": [733, 535, 337, 147], "600 K": [806, 608, 410, 215], "900 K": [849, 651, 452, 256]}}, "conductivity_over_relaxation_time_1e18_per_ohm_m_s": {"300 K": [0.0083, 0.083, 0.84, 8.9], "600 K": [0.0086, 0.086, 0.86, 8.7], "900 K": [0.008, 0.08, 0.8, 7.8]}, "conductivity_over_relaxation_time_by_axis_1e18_per_ohm_m_s": {"a": {"300 K": [0.0066, 0.066, 0.67, 7.2], "600 K": [0.007, 0.07, 0.7, 7.1], "900 K": [0.0066, 0.066, 0.66, 6.5]}, "c": {"300 K": [0.012, 0.12, 1.2, 12], "600 K": [0.012, 0.12, 1.2, 12], "900 K": [0.011, 0.11, 1.1, 11]}}, "fermi_level_below_the_valence_band_top_eV": {"300 K": [-0.16, -0.1, -0.04, 0.04], "600 K": [-0.36, -0.25, -0.12, 0.01], "900 K": [-0.59, -0.41, -0.24, -0.04]}, "conductivity_mass_in_electron_masses": {"300 K": [3.4, 3.4, 3.4, 3.2], "600 K": [3.3, 3.3, 3.3, 3.3], "900 K": [3.5, 3.5, 3.5, 3.6]}, "seebeck_mass_in_electron_masses": {"300 K": [6.6, 6.6, 6.6, 6.0], "600 K": [5.7, 5.8, 5.7, 5.5], "900 K": [5.4, 5.4, 5.4, 5.3]}, "highest_power_factor_over_relaxation_time_1e10_W_per_m_K2_s": {"300 K": 20, "600 K": 41, "900 K": 53}, "doping_at_that_power_factor_per_cm3": {"300 K": 1e+21, "600 K": 1e+21, "900 K": 1e+21}, "seebeck_coefficient_at_that_power_factor_microvolt_per_K": {"300 K": 149, "600 K": 217, "900 K": 259}, "gap_of_these_bands_eV": 2.41}, "structure": {"cell": {"a": 5.069, "c": 13.114}, "sites": [["W", "3a", 0, 0, 0], ["Te", "3b", 0, 0, 0.5], ["O", "18f", 0.0003, 0.3964, 0.2504]], "relaxed_in": "r²SCAN", "starting_structure": "a calculated one from the Alexandria database"}, "ground_state": {"method": "r²SCAN", "program": "dft", "energy_above_hull_meV_per_atom": 22, "magnetic_order": "none"}, "notes_on_the_results": {"notes": ["The bands have a gap of 2.41 eV, against a gap of 2.42 eV without spin–orbit coupling.", "Within 0.3 eV of their top, the valence bands have maxima at Γ (one valley, shared by 2 bands).", "The highest power factor is sought among the dopings of 10¹⁷ to 10²¹ per cm³ that give the coefficient the carriers' own sign, and leave the Fermi level within 0.5 eV of the gap. At 300, 600 and 900 K it is still rising at one of those limits."]}, "run_times": {"this_property": ["r²SCAN+SOC single point with band energies, 3 runs (8 atoms, 98 k-points): from 5 s (bands at 79 k-points) to 18 s (bands at 237 k-points) on 16 vCPUs, summing to 32 s.", "BoltzTraP2, band interpolation and Boltzmann transport (8 atoms, 9 bands, 350 irreducible k-points): 9 s on 4 vCPUs (AMD EPYC).", "BoltzTraP2, band interpolation and search for valleys (8 atoms, 9 bands, 350 irreducible k-points): 4 s on 4 vCPUs (AMD EPYC).", "Together these used 9.4 vCPU-minutes."]}}